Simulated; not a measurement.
{"formula": "RbTiVS4", "space_group": "Cm", "property": "band gap", "method": {"name": "HSE06, without phonons or spin–orbit coupling", "program": "dft", "known_error": "In our tests on 44 magnetic insulators of 3d metals, HSE06 missed the measured gap, mostly an edge of absorption, by 0.7 eV on average, and was usually too wide."}, "notes": ["Whether the gap is direct is judged in the zone of the magnetic cell, which is twice as large as the crystal's primitive cell and folds its bands.", "HSE06 can open a false gap in a magnetic chalcogenide, pnictide or intermetallic compound of V, Cr, Fe, Co or Ni that is really a metal, or make a real gap far too wide: in one of our tests three times the measured one.", "The remaining notes are on the crystal's structure and ground state.", "r²SCAN can choose the wrong magnetic order, or give one to a crystal that really has none."], "values": {"band_gap_eV": 1.13, "gap_type": "indirect, but nearly direct", "least_direct_gap_eV": 1.14}, "structure": {"cell": {"a": 16.081, "b": 3.496, "c": 5.957, "beta": 97.03}, "sites": [["Rb", "2a", 0, 0, 0], ["Ti", "2a", 0.2498, 0, 0.4064], ["V", "2a", 0.7481, 0, 0.8889], ["S", "2a", 0.1599, 0, 0.6974], ["S", "2a", 0.3335, 0, 0.0848], ["S", "2a", 0.6638, 0, 0.2039], ["S", "2a", 0.8384, 0, 0.5855]], "relaxed_in": "r²SCAN", "starting_structure": "a calculated one, made by putting other elements into a structure from the Materials Project or the Crystallography Open Database and relaxing it with the learned potential PET-OMat"}, "ground_state": {"method": "r²SCAN", "program": "dft", "energy_above_hull_meV_per_atom": 17, "band_gap_eV": 0.34, "magnetic_order": "antiferromagnetic"}, "run_times": {"this_property": ["HSE06 single point with band energies (14 atoms, 24 k-points, bands at 9 k-points, spin-polarised): 80 s on 16 vCPUs (Intel Xeon)."]}}